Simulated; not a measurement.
{"formula": "SrAl2", "space_group": "Imma", "property": "Bader charges", "method": {"name": "r²SCAN, with Bader's analysis of the density", "program": "our DFT code", "known_error": "In our tests on over 100 crystals, our DFT code's and VASP's mean charges of an element differed by 0.01 e in the median, and by about 0.3 e at most, in perchlorates, where our DFT code's match a calculation with all the electrons."}, "notes": ["A Bader charge is not an oxidation state: in a salt it's usually smaller, and in an alloy it also counts how the atoms share the space.", "Our own script averages the atoms' charges, and gives any maximum of the density on a bond between two like atoms of a non-metal or metalloid to those atoms.", "Electrons between the atoms, as in an electride, count as an atom's unless the density has a maximum there."], "caution": "The crystal's structure or ground state is in some doubt; see the notes after the results.", "structure": {"cell": {"a": 4.798, "b": 7.929, "c": 7.915}, "sites": [["Sr", "4e", 0, 0.25, 0.0507], ["Al", "8h", 0, 0.0694, 0.6603]], "relaxed_in": "r²SCAN", "starting_structure": "a calculated one from the Materials Project"}, "values": {"mean_charges_e": {"Sr": 1.26, "Al": -0.63}, "mean_basin_volumes_Å3": {"Sr": 20.4, "Al": 27.4}}, "ground_state": {"method": "r²SCAN", "program": "our DFT code", "energy_above_hull_meV_per_atom": 0, "magnetic_order": "none"}, "notes_on_the_results": {"notes": ["The remaining notes are on the crystal's structure and ground state.", "Only estimates put some other structures of this formula higher, so one may still be lower. They rest partly on a stored DFT result in VASP's r²SCAN, shifted by a fit to the scale of our DFT code's r²SCAN, and partly on a structure that a learned potential relaxed, and DFT didn't."]}, "run_times": {"this_property": ["Our DFT code, r²SCAN single point with Bader charges (6 atoms, 720 k-points): 9 s on 4 vCPUs (AMD EPYC)."]}}